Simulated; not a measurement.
{"formula": "VNi2Pt", "space_group": "I4/mmm", "property": "orbital make-up of the electronic states", "method": {"name": "r²SCAN, with Löwdin's projections of the states", "program": "our DFT code", "known_error": "In our tests on 61 crystals, our DFT code and VASP agreed within 0.05 eV on a centre and 1 point on a share nine times in ten, but another choice of orbitals often changes a share by 10 to 60% of itself, and typically moves a centre by 0.1 eV, or by 0.3 for an early metal's d and 0.7 for a metal's p."}, "notes": ["Our DFT code projects the states on free atoms' orbitals, made orthogonal by Löwdin's method, and our own script averages over energy, so counts and shares are approximate.", "A shell's centre is the mean energy of the middle 80% of its filled states, over all its element's atoms, and its marks are the means around their 10% and 90% points. Its count includes its share of the bonds, so a formally empty shell has one too.", "Energies are from the Fermi level, and states are counted down to −12 eV, or −17 for V 3d. A shell may have gaps between its marks, so its centre is a mean and needn't be a level. Weight in a distant band can pull a mark far out, and the centre too.", "Densities of states are of both spins, and are converged to about 5%, except beside narrow peaks and in dips. Those at the Fermi level are averaged over about 0.1 eV, so beside a steep edge they take in its tail.", "The rest of the states lies in shells that aren't named, such as most elements' outer s, or in no orbital, as between the atoms. Most metals' empty p shells aren't projected on, so their neighbours' counts and shares take in part of that weight.", "These states are calculated without spin–orbit coupling, which would split Pt 5d.", "The remaining notes are on the crystal's structure and ground state.", "r²SCAN can give a metal moments that are too large, or that the real one lacks, and can choose the wrong order."], "structure": {"cell": {"a": 3.645, "c": 7.371}, "sites": [["V", "2a", 0, 0, 0], ["Ni", "4d", 0, 0.5, 0.25], ["Pt", "2b", 0, 0, 0.5]], "relaxed_in": "r²SCAN", "starting_structure": "a calculated one from the Open Quantum Materials Database"}, "values": {"filled_shells": {"V 3d": {"electrons_per_atom": 3.9, "centre_eV": -2.48, "lower_mark_eV": -5.5, "upper_mark_eV": -0.4}, "Ni 3d": {"electrons_per_atom": 8.8, "centre_eV": -1.9, "lower_mark_eV": -4.0, "upper_mark_eV": -0.6}, "Pt 5d": {"electrons_per_atom": 8.9, "centre_eV": -4.36, "lower_mark_eV": -5.8, "upper_mark_eV": -1.2}}, "states_at_the_fermi_level_per_eV_per_atom": 0.66, "mean_states_per_eV_per_atom_in_ranges_from_the_fermi_level": {"−1.5 to 0 eV": 1.57, "−0.3 to 0 eV": 0.97, "0 to 0.3 eV": 0.55, "0 to 1.5 eV": 1.1}, "shares_at_the_fermi_level_percent": {"Ni 3d": 40, "V 3d": 38, "Pt 5d": 13, "the rest": 10}, "states_at_the_fermi_level_per_eV_per_atom_of_its_element": {"V 3d": 1.0, "Ni 3d": 0.52, "Pt 5d": 0.34}}, "ground_state": {"method": "r²SCAN", "program": "our DFT code", "energy_above_hull_meV_per_atom": 41, "magnetic_order": "antiferromagnetic"}, "notes_on_the_results": {"notes": ["Within 1.5 eV of the Fermi level the density of states, per eV and atom and averaged over about 0.1 eV, is highest (2.60) at −1.35 eV. It stays above half of that from −2.83 to −0.83 eV, which reaches beyond those 1.5 eV. Within 1.5 eV of the Fermi level it is lowest (0.54) at +0.20 eV.", "The remaining notes are on the crystal's structure and ground state.", "The crystal lies 41 meV per atom above another structure of this formula, one from Alexandria in space group I-4m2."]}, "run_times": {"this_property": ["Our DFT code, r²SCAN single point with density of states (8 atoms, 567 k-points, 3,328-point k-mesh for the density of states, spin-polarised): 74 s on 16 vCPUs (Intel Xeon)."]}}